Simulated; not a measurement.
{"formula": "HgBeTe2", "space_group": "Pna2_1", "property": "dielectric response", "method": {"name": "r²SCAN perturbation theory for the field, and r²SCAN+rVV10 finite displacements for the vibrations, at 0 K", "program": "dft", "known_error": "In our tests against measurements, in r²SCAN, electronic permittivities of main-group and closed-shell compounds were typically 4% too high (65 crystals), and static ones under 20 were 4% off (85, mostly measured at room temperature)."}, "notes": ["In our tests on crystals that have gaps under 1.5 eV and no Pb or Bi, the electronic permittivity was up to 40% off.", "The indices and the reflectance, at normal incidence, hold well below the gap and above the vibrations, and the polarisability is by Clausius and Mossotti's relation. A single permittivity is a mean over directions, and the single index and the reflectance follow from the mean electronic permittivity. The principal indices are listed lowest first, and the birefringence is their spread.", "Tensors have x along a and y in the plane of a and b, and a Born tensor is that of the atom at its site's listed position, with a row for each direction of the field. An element's sites are numbered in the structure's order.", "The listed frequencies are harmonic, at Γ and transverse, with each degenerate set given once. Stability away from Γ wasn't calculated.", "The static permittivity is for a cell that keeps its shape, so it leaves out any part from a piezoelectric strain.", "The values leave out spin–orbit coupling.", "The remaining notes are on the crystal's structure and ground state.", "The gap in r²SCAN+rVV10 is typically 20 to 30% too narrow, by our tests.", "With spin–orbit coupling a gap in r²SCAN+rVV10 is usually too narrow, so it needn't be nearer the real one than the gap without."], "caution": "Some of these results are doubtful; see the notes after them.", "values": {"static_permittivity": 13.6, "electronic_permittivity": 9.19, "ionic_permittivity": 4.44, "refractive_index": 3.03, "principal_refractive_indices": [2.941, 3.068, 3.084], "birefringence": 0.143, "reflectance_below_the_gap": 0.254, "electronic_polarisability_Å3_per_formula_unit": 19.4, "static_permittivity_tensor": [[13.0, 0, 0], [0, 13.7, 0], [0, 0, 14.2]], "electronic_permittivity_tensor": [[8.65, 0, 0], [0, 9.51, 0], [0, 0, 9.41]], "born_charges_e": [{"site": "Hg", "mean": 2.55, "tensor": [[2.39, -0.17, 0.15], [0.19, 2.6, 0.19], [-0.1, -0.22, 2.64]]}, {"site": "Be", "mean": 1.49, "tensor": [[1.52, 0.21, -0.1], [-0.19, 1.37, -0.28], [0.11, 0.25, 1.58]]}, {"site": "Te1", "mean": -2.06, "tensor": [[-1.83, -0.09, 0.03], [-0.1, -2.01, -0.04], [-0.05, -0.15, -2.35]]}, {"site": "Te2", "mean": -1.97, "tensor": [[-2.09, 0.17, 0.05], [-0.01, -1.96, 0.05], [0.05, 0.08, -1.86]]}], "infrared_active_frequencies_cm-1": [28, 29, 31, 40, 47, 48, 63, 70, 79, 81, 104, 121, 123, 124, 129, 130, 131, 133, 139, 139, 142, 143, 150, 153, 402, 415, 415, 426, 432, 432, 434, 454, 459], "permittivity_that_each_adds": [0.04, 0.06, 0.17, 0.25, 0.06, 0.0, 0.86, 0.6, 0.68, 0.29, 0.02, 0.13, 0.03, 0.0, 0.02, 0.12, 0.07, 0.0, 0.12, 0.01, 0.16, 0.01, 0.0, 0.01, 0.0, 0.1, 0.0, 0.18, 0.09, 0.07, 0.09, 0.12, 0.05], "other_optical_frequencies_cm-1": [28, 40, 48, 86, 103, 119, 136, 142, 143, 417, 427, 452], "highest_polar_longitudinal_frequency_cm-1": 465}, "structure": {"cell": {"a": 7.326, "b": 8.576, "c": 7.052}, "sites": [["Hg", "4a", 0.0863, 0.1244, 0], ["Be", "4a", 0.0735, 0.6259, 0.0058], ["Te", "4a", 0.0599, 0.6013, 0.6588], ["Te", "4a", 0.1067, 0.1481, 0.6034]], "relaxed_in": "r²SCAN+rVV10", "starting_structure": "a calculated one from the Alexandria database"}, "ground_state": {"method": "r²SCAN+rVV10", "program": "dft", "energy_above_hull_meV_per_atom": 14, "magnetic_order": "none"}, "notes_on_the_results": {"notes": ["The least direct gap is only 1.44 eV in r²SCAN+rVV10, whose gaps are usually too narrow, so the electronic permittivity and the figures that grow with it may be too large. In our tests r²SCAN's ε∞ was 7% above measurement in GaAs, but 29% in Cu₂O, whose band edge has d states.", "Of the 4.44 that the ions add to the mean permittivity, 0.86 comes from the vibration at 63 cm⁻¹ (kinetic energy 56% Te and 40% Hg), 0.68 from that at 79 cm⁻¹ (55% Te and 42% Hg) and 0.60 from that at 70 cm⁻¹ (70% Te and 25% Hg). The lowest vibration that adds 0.1 or more is at 31 cm⁻¹ (74% Hg and 26% Te), and adds 0.17. The polar vibrations' mean frequency, weighted by what each adds and taken over inverse squares, is 67 cm⁻¹. That leaves out those under 29 cm⁻¹, which together add only 0.04.", "The lowest optical vibration's kinetic energy is 71% Hg and 29% Te, and the highest one's 98% Be."]}, "run_times": {"this_property": ["r²SCAN+rVV10 finite-difference Γ-point phonons with their ground state (16 atoms, 54 k-points): 3.9 min on 16 vCPUs (AMD EPYC).", "r²SCAN DFPT permittivity and Born charges with their ground state (16 atoms, 54 k-points, further k-points of its own for the field's response): 2.5 min on 16 vCPUs (AMD EPYC).", "Together these used 1.7 vCPU-hours."]}}